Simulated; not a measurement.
{"fragment": "CHCHN", "formula": "C2H2N", "face": "CoSi₂(110)", "about": "Part of a network of reactions for the thermal atomic layer deposition of CoSi2 on itself. The slab was cut from the crystal at rev-vdW-DF2's lattice (a = 5.349 Å), and is 7.6 Å thick, with its lowest 60% of atoms held and Co and Si outermost. In rev-vdW-DF2 its surface energy is 16% above that of the lowest face that was tried, (111), at chemical potentials midway between those of the film's equilibria with its two neighbouring solids. In rev-vdW-DF2's tests of this slab with Cl, CO and an adatom, a finer k-mesh than the energies' moved an energy of adsorption by up to 0.03 eV (1.8%), a wider cell (where the site was the same) by 0.02 eV (1.3%), and more held layers by 0.03 eV (1.8%), where the percentages are of those energies' mean size.", "method": "Plane-wave PAW DFT. rev-vdW-DF2 made the structures and vibrations, from starts that learned potentials proposed, and r²SCAN+rVV10, optB88-vdW and RPBE are single points on those structures. optB88-vdW is close kin to rev-vdW-DF2, so their agreement shows little, and RPBE has no dispersion, so it binds large fragments too weakly. A star marks what is adsorbed. Each fragment is alone in its cell on a clean face, where a film that grows is crowded and rough. Energies are electronic, with no zero-point energy unless they say so. The slab is Co30Si60, with its lowest 54 atoms held, in a cell of 1.21 nm² by 22.5 Å, with a dipole correction. Its k-mesh is 2×2 shifted for structures and 3×3 shifted for energies, which are extrapolated from a Gaussian smearing of 0.2 eV. Each energy had a search for lower electronic states. rev-vdW-DF2's also tested for a magnet, and the other methods have spin only where it found one. Free molecules and solids were relaxed in rev-vdW-DF2 too, in cells and meshes of their own, and each method has one cutoff for them and the slab. Atoms count as bonded within 1.22 times the sum of their covalent radii plus 0.1 Å, and hollows of different stacking aren't told apart. Wavenumbers are with the slab held still, so by the reduced mass the stretch of a bond to one of its atoms is too low, by up to about half where that atom is much the lighter.", "search": "The learned potential PET-MAD relaxed 112 starts, which were made by docking it at random sites. It then tried 64 changes to the lowest. Another learned potential relaxed 144 more starts. DFT relaxed 4 of the proposed structures.", "known_errors": ["Against 9 binding energies of H, O and small molecules on Ru, Rh and Ir, derived from measurements, the mean absolute error was 0.33 eV (29% of the mean size) in rev-vdW-DF2, 0.49 (43%) in r²SCAN+rVV10, 0.33 (29%) in optB88-vdW and 0.29 (25%) in RPBE. In rev-vdW-DF2, all of them were too strong. RPBE's error is mostly that of NH₃ and two alkanes, which it binds too weakly or not at all. In rev-vdW-DF2, 7 differences between them of over 0.2 eV (0.61 on average) were 25% off, and 100% had the right sign. So rev-vdW-DF2 missed our pass mark (0.2 eV and 25%, with differences under 50% off and 85% right in sign). Trends between faces are barely tested. No measured case had a halogen, a precursor or a large ligand, or was on Mo or a compound.", "A random 75 early fragments were searched again, about three times as hard and from another seed. In rev-vdW-DF2 that found a state over 0.1 eV lower (3% of a mean formation energy) in 6 of them, by at most 0.8 eV. The larger ones among them had had about 50 to 65 starts on PET-MAD, where later ones have 112."], "first_starts_that_became_something_else_on_PET-MAD": {"CHCN* + H*": 3, "CH2CN*": 1, "cyclo[CHCHN]*": 1}, "formation_energy_eV": {"reaction": "2 CH4(g) + NH3(g) → CHCHN* + 4.5 H2(g)", "rev-vdW-DF2": 1.89, "r²SCAN+rVV10": 2.09, "optB88-vdW": 1.85, "RPBE": 2.97, "range": "1.12 eV, 51% of their mean size (0.24 eV without RPBE)", "signs": "agree"}, "in_rev-vdW-DF2": {"bonded": "C to 1 Co and 1 Si; N to 2 Si", "bonds_to_the_slab_Å": {"C1–Si(s)": [1.96], "C1–Co(s)": [2.01], "N5–Si(s)": [1.81, 1.86]}, "own_bonds_Å": {"C1–H2": 1.1, "C1–C3": 1.43, "C3–H4": 1.1, "C3–N5": 1.33}, "bader_charge_e": -1.88, "bader_charges_e": {"C1": -0.75, "H2": 0.05, "C3": 0.52, "H4": 0.06, "N5": -1.75}, "work_function_eV": {"clean": 5.09, "with_it": 4.79}, "d_band_centre_of_the_bonded_atoms_when_clean_eV": -1.17, "largest_move_of_a_slab_atom_Å": 0.17, "wavenumbers_cm-1": "218 254 347 408 471 538 701 762 839 1034 1190 1260 1380 2967 2982", "poses_and_their_eV_above_it_on_the_structures_mesh": [["C to 1 Co and 1 Si; N to 2 Si", 0.0], ["C to 2 Si; N to 1 Co and 1 Si", 0.18], ["C to 1 Co and 1 Si; N to 1 Co and 1 Si", 0.21], ["C to 1 Co and 1 Si; C to 1 Co; N to 1 Co and 1 Si", 0.23]], "structure_Å": "C1 0.00 0.00 1.47; H2 -0.12 -0.65 2.35; C3 0.84 1.14 1.69; H4 1.69 1.10 2.39; N5 0.65 2.28 1.02; Co(s) -1.44 0.14 0.07; Si(s) 0.49 -1.23 0.03; Si(s) -0.78 2.31 -0.10; Si(s) 1.91 3.19 0.00"}, "run_times": ["a search for a fragment's poses with the learned potential PET-MAD (95 atoms): 616 s on 16 vCPUs (Intel Xeon).", "relaxations with a learned potential, and not DFT (95 atoms): 13 s on one shared H100.", "rev-vdW-DF2 relaxation of a slab, 5 runs (90 to 95 atoms): 25 to 150 s each on 16 vCPUs (AMD EPYC, Intel Xeon).", "rev-vdW-DF2 single point on a slab, with a search for lower electronic states, 3 runs (90 to 95 atoms): 28 to 400 s each on 16 vCPUs (AMD EPYC).", "r²SCAN+rVV10 single point on a slab, with a search for lower electronic states, 2 runs (90 to 95 atoms): 118 to 234 s each on 16 vCPUs (AMD EPYC, Intel Xeon).", "optB88-vdW single point on a slab, with a search for lower electronic states, 2 runs (90 to 95 atoms): 46 to 115 s each on 16 vCPUs (Intel Xeon).", "RPBE single point on a slab, with a search for lower electronic states, 2 runs (90 to 95 atoms): 50 to 75 s each on 16 vCPUs (Intel Xeon).", "rev-vdW-DF2 force constants of an adsorbate by finite differences in the DFT code (95 atoms): 485 s on 16 vCPUs (Intel Xeon)."]}